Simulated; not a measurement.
{"formula": "BiScO3", "space_group": "C2/m", "property": "electronic permittivity and Born charges", "method": {"name": "HSE06 perturbation theory, with the ions held, on the structure from r²SCAN", "program": "dft", "known_error": "In our tests of HSE06 on 19 crystals without moments, the electronic permittivity was typically 2% from the measured one, and at worst 35% too low."}, "notes": ["The indices and the reflectance, at normal incidence, hold well below the gap and above the vibrations, and the polarisability is by Clausius and Mossotti's relation. A single permittivity is a mean over directions, and the single index and the reflectance follow from the mean electronic permittivity. The principal indices are listed lowest first, and the birefringence is their spread.", "Tensors have x along a and y in the plane of a and b, and a Born tensor is that of the atom at its site's listed position, with a row for each direction of the field. An element's sites are numbered in the structure's order.", "The values leave out spin–orbit coupling.", "The remaining notes are on the crystal's structure and ground state.", "With spin–orbit coupling a gap in r²SCAN is usually too narrow, so it needn't be nearer the real one than the gap without."], "caution": "Some of these results are doubtful; see the notes after them.", "structure": {"cell": {"a": 11.039, "b": 3.971, "c": 6.573, "beta": 97.07}, "sites": [["Bi", "4i", 0.124, 0, 0.3504], ["Sc", "4i", 0.3658, 0, 0.0815], ["O", "4i", 0.1651, 0, 0.0093], ["O", "4i", 0.3167, 0, 0.3782], ["O", "4i", 0.4475, 0, 0.8021]], "relaxed_in": "r²SCAN", "starting_structure": "a calculated one from the Alexandria database"}, "values": {"electronic_permittivity": 4.87, "refractive_index": 2.21, "principal_refractive_indices": [2.171, 2.221, 2.23], "birefringence": 0.06, "reflectance_below_the_gap": 0.142, "electronic_polarisability_Å3_per_formula_unit": 9.62, "electronic_permittivity_tensor": [[4.89, 0, -0.12], [0, 4.93, 0], [-0.12, 0, 4.8]], "born_charges_e": [{"site": "Bi", "mean": 4.08, "tensor": [[3.23, 0, 0.52], [0, 5.07, 0], [0.52, 0, 3.94]]}, {"site": "Sc", "mean": 3.86, "tensor": [[4.21, 0, -0.52], [0, 3.48, 0], [-0.43, 0, 3.88]]}, {"site": "O1", "mean": -2.57, "tensor": [[-2.05, 0, 0.13], [0, -3.11, 0], [0.32, 0, -2.55]]}, {"site": "O2", "mean": -2.57, "tensor": [[-2.95, 0, 0.25], [0, -1.95, 0], [-0.1, 0, -2.81]]}, {"site": "O3", "mean": -2.79, "tensor": [[-2.44, 0, -0.39], [0, -3.49, 0], [-0.31, 0, -2.46]]}]}, "ground_state": {"method": "r²SCAN", "program": "dft", "energy_above_hull_meV_per_atom": 38, "magnetic_order": "none"}, "notes_on_the_results": {"notes": ["The structure's stability wasn't tested in HSE06. In r²SCAN a vibration at Γ is imaginary, at 44i cm⁻¹.", "The remaining notes are on the crystal's structure and ground state.", "Another structure of this formula, one from the Materials Project in space group C2/c, lies 13 meV per atom below the crystal.", "Without spin–orbit coupling, a wide gap in r²SCAN of an oxide of Bi is typically within about 10% of the measured edge of absorption."]}, "run_times": {"this_property": ["HSE06 single point (10 atoms, 24 k-points): 10 s on 16 vCPUs (AMD EPYC).", "HSE06 DFPT permittivity and Born charges with their ground state (10 atoms, 24 k-points, further k-points of its own for the field's response): 34 s on 16 vCPUs (AMD EPYC).", "Together these used 12 vCPU-minutes."]}}